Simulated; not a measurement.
{"formula": "Ba2SiO4", "space_group": "Pnma", "property": "spin–orbit splittings at the band edges", "method": {"name": "r²SCAN with spin–orbit coupling", "program": "dft", "known_error": "In our tests on 11 semiconductors with no atom heavier than tellurium, r²SCAN's split-off energies were typically 5% under the measured ones (in Carrier and Wei, arXiv:cond-mat/0403409), while its gaps are usually too narrow, and its spin splittings have had only one test against measurement (Sakano et al., arXiv:1205.3005)."}, "notes": ["The bands, and so the gap, were made self-consistent with spin–orbit coupling, with no atom moved.", "The crystal has an inversion, which with time reversal keeps every level twofold, so no band's spins are split.", "The remaining notes are on the crystal's structure and ground state.", "A crystal with this formula and space group has been made, but this one began from another, predicted structure, and needn't have the same arrangement of atoms.", "The gap in r²SCAN is typically 20 to 30% too narrow, by our tests."], "caution": "The crystal's structure or ground state is in some doubt; see the notes after the results.", "structure": {"cell": {"a": 12.387, "b": 7.808, "c": 5.415}, "sites": [["Ba", "4a", 0, 0, 0], ["Ba", "4c", 0.2145, 0.25, 0.4833], ["Si", "4c", 0.3985, 0.25, 0.9365], ["O", "4c", 0.022, 0.25, 0.6811], ["O", "4c", 0.4059, 0.25, 0.2378], ["O", "8d", 0.1639, 0.5799, 0.3259]], "relaxed_in": "r²SCAN", "starting_structure": "a guess, made by putting other elements into a known structure and scaling its cell"}, "values": {"r²SCAN_gap_without_the_coupling_eV": 3.53, "r²SCAN_gap_with_the_coupling_eV": 3.53, "valence_top_at": "Γ", "conduction_bottom_at": "Γ", "valence_spin_splitting_meV": 0, "valence_spin_splitting_coefficient_α_eV_Å": 0, "conduction_spin_splitting_meV": 0, "conduction_spin_splitting_coefficient_α_eV_Å": 0}, "ground_state": {"method": "r²SCAN", "program": "dft", "energy_above_hull_meV_per_atom": 104, "magnetic_order": "none"}, "notes_on_the_results": {"notes": ["Without the coupling, neither edge is a threefold level that lies clear of the other bands, so no split-off energy is given.", "The remaining notes are on the crystal's structure and ground state.", "The crystal lies 104 meV per atom above another structure of this formula, one from the Materials Project in space group Pnma too but with its atoms arranged differently."]}, "run_times": {"this_property": ["r²SCAN+SOC single point with band energies (28 atoms, 24 k-points, with a search for the band edges over many further k-points): 51 s on 16 vCPUs (AMD EPYC)."]}}